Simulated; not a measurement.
{"formula": "Ag6Zn5Al", "space_group": "Cmmm", "property": "orbital make-up of the electronic states", "method": {"name": "r²SCAN, with Löwdin's projections of the states", "program": "our DFT code", "known_error": "In our tests on 61 crystals, our DFT code and VASP agreed within 0.05 eV on a centre and 1 point on a share nine times in ten, but another choice of orbitals often changes a share by 10 to 60% of itself, and typically moves a centre by 0.1 eV, or by 0.3 for an early metal's d and 0.7 for a metal's p."}, "notes": ["Our DFT code projects the states on free atoms' orbitals, made orthogonal by Löwdin's method, and our own script averages over energy, so counts and shares are approximate.", "A shell's centre is the mean energy of the middle 80% of its filled states, over all its element's atoms, and its marks are the means around their 10% and 90% points. Its count includes its share of the bonds, so a formally empty shell has one too.", "In our tests against measurement (in arXiv:1505.05245 and arXiv:2007.11150), r²SCAN put the d states of Zn and Cd 1.6 to 3.2 eV too high.", "Energies are from the Fermi level, and states are counted down to −12 eV, or −17 for Zn 3d and Al 3p. A shell may have gaps between its marks, so its centre is a mean and needn't be a level. Weight in a distant band can pull a mark far out, and the centre too.", "Densities of states are of both spins, and are converged to about 5%, except beside narrow peaks and in dips. Those at the Fermi level are averaged over about 0.1 eV, so beside a steep edge they take in its tail."], "caution": "Some of these results are doubtful; see the notes after them.", "values": {"filled_shells": {"Ag 4d": {"electrons_per_atom": 9.8, "centre_eV": -5.59, "lower_mark_eV": -7.1, "upper_mark_eV": -4.6}, "Zn 3d": {"electrons_per_atom": 10.0, "centre_eV": -7.92, "lower_mark_eV": -8.2, "upper_mark_eV": -7.0}, "Al 3p": {"electrons_per_atom": 3.1, "centre_eV": -3.66, "lower_mark_eV": -7.6, "upper_mark_eV": -0.7}}, "states_at_the_fermi_level_per_eV_per_atom": 0.23, "mean_states_per_eV_per_atom_in_ranges_from_the_fermi_level": {"−1.5 to 0 eV": 0.26, "−0.3 to 0 eV": 0.23, "0 to 0.3 eV": 0.21, "0 to 1.5 eV": 0.19}, "shares_at_the_fermi_level_percent": {"Al 3p": 14, "Ag 4d": 8, "Zn 3d": 1, "the rest": 77}, "states_at_the_fermi_level_per_eV_per_atom_of_its_element": {"Ag 4d": 0.037, "Zn 3d": 0.004, "Al 3p": 0.39}}, "structure": {"cell": {"a": 4.415, "b": 13.247, "c": 6.389}, "sites": [["Ag", "4k", 0, 0, 0.2473], ["Ag", "8n", 0, 0.3328, 0.2505], ["Zn", "2b", 0.5, 0, 0], ["Zn", "4i", 0, 0.1673, 0], ["Zn", "4j", 0, 0.1658, 0.5], ["Al", "2c", 0.5, 0, 0.5]], "relaxed_in": "r²SCAN", "starting_structure": "a calculated one from the Alexandria database"}, "ground_state": {"method": "r²SCAN", "program": "our DFT code", "energy_above_hull_meV_per_atom": 20, "magnetic_order": "none"}, "notes_on_the_results": {"notes": ["Within 1.5 eV of the Fermi level the density of states, per eV and atom and averaged over about 0.1 eV, is highest (0.29) at the lower end of that range. Within 1.5 eV of the Fermi level it is lowest (0.16) at +1.20 eV.", "The rest of the states lies in shells that aren't named, such as most elements' outer s, or in no orbital, as between the atoms. At the Fermi level it is so large that the named shells are a poor description. Most metals' empty p shells aren't projected on, so their neighbours' counts and shares take in part of that weight."]}, "run_times": {"this_property": ["Our DFT code, r²SCAN single point with density of states (12 atoms, 486 k-points, 2,816-point k-mesh for the density of states): 45 s on 16 vCPUs (AMD EPYC)."]}}